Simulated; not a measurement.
{"formula": "Li2HgSnSe4", "space_group": "I-42m", "property": "electric field gradients and quadrupole couplings", "method": {"name": "r²SCAN+rVV10", "program": "dft", "known_error": "These runs use's own PAW data, which differ from the ground state's."}, "notes": ["The gradients are for atoms at rest. Vzz is the tensor's principal value of largest size. A coupling is the size of eQVzz/h, for the isotope's tabulated quadrupole moment Q (Stone, IAEA, INDC(NDS)-0833, 2021).", "Spin–orbit coupling is left out, which can move the gradients at and beside Hg and Sn. In our tests it moved some heavy elements' by next to nothing, and Bi's in Bi₂Se₃ by over half.", "We haven't compared a gradient at Hg with measurement, so the known error doesn't cover it.", "The remaining notes are on the crystal's structure and ground state.", "The gap in r²SCAN+rVV10 is typically 20 to 30% too narrow, by our tests.", "With spin–orbit coupling a gap in r²SCAN+rVV10 is usually too narrow, so it needn't be nearer the real one than the gap without."], "caution": "Some of these results are doubtful; see the notes after them.", "values": {"sites": {"Li": {"Vzz_1e21_V_per_m2": -0.024, "asymmetry": 0.0, "isotope": "7Li", "quadrupole_coupling_size_MHz": 0.023, "highest_NQR_line_MHz": 0.012}, "Hg": {"Vzz_1e21_V_per_m2": 4.72, "asymmetry": 0.0, "Vzz_axis": "along c", "isotope": "201Hg", "quadrupole_coupling_size_MHz": 44.2, "highest_NQR_line_MHz": 22.1}, "Sn": {"Vzz_1e21_V_per_m2": -1.88, "asymmetry": 0.0}, "Se": {"Vzz_1e21_V_per_m2": 29.1, "asymmetry": 1.0}}}, "structure": {"cell": {"a": 5.92, "c": 11.741}, "sites": [["Li", "4d", 0, 0.5, 0.25], ["Hg", "2a", 0, 0, 0], ["Sn", "2b", 0, 0, 0.5], ["Se", "8i", 0.2397, 0.2397, 0.3675]], "relaxed_in": "r²SCAN+rVV10", "starting_structure": "a calculated one, made by putting other elements into a structure from the Materials Project or the Crystallography Open Database and relaxing it with the learned potential PET-OMat"}, "ground_state": {"method": "r²SCAN+rVV10", "program": "dft", "energy_above_hull_meV_per_atom": 0, "magnetic_order": "none"}, "notes_on_the_results": {"notes": ["Where the asymmetry is near 1, Vzz's sign and axis say little."]}, "run_times": {"this_property": ["r²SCAN+rVV10 single point with electric field gradients (8 atoms, 200 k-points): 11 s on 4 vCPUs (Intel Xeon)."]}}